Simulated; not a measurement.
{"property": "capture of carriers at a defect's level", "host": "Hf₀.₅Zr₀.₅O₂ in hafnia's polar orthorhombic form, with Hf and Zr in alternate (001) planes", "formula": "HfZrO4", "space_group": "Pc", "defect": "La on a site of Hf next to Ta on a site of Hf", "symbol": "La_Hf–Ta_Hf", "level": "(+1/0)", "series": ["Capture at the levels of La_Hf–Ta_Hf in Hf₀.₅Zr₀.₅O₂ in hafnia's polar orthorhombic form, with Hf and Zr in alternate (001) planes", "Capture at the (+1/0) level of La_Hf in Hf₀.₅Zr₀.₅O₂ in hafnia's polar orthorhombic form, with Hf and Zr in alternate (001) planes, alone and with a neighbouring defect", "Capture at the (+1/0) level of Ta_Hf in Hf₀.₅Zr₀.₅O₂ in hafnia's polar orthorhombic form, with Hf and Zr in alternate (001) planes, alone and with a neighbouring defect"], "method": "Every value is calculated by DFT, and not measured, in our plane-wave PAW DFT code. Each is under its method's name: the screened hybrid HSE06; DD-r²SCAN, which is r²SCAN with a share of 1/ε∞ = 0.205 of unscreened exact exchange; the middle-range hybrid HISS; or plain r²SCAN, whose gap is too narrow. The cell has 144 sites, on r²SCAN's lattice, with one mean-value k-point and smooth cutoffs centred on 510 eV (HSE06 and HISS) and 540 eV (DD-r²SCAN and r²SCAN). Each charge's start came from a search of many sites, shapes and spins in r²SCAN and HSE06, on an earlier build. HSE06 relaxed those starts. To find two states that a downhill path joins, one charge's structure is then given the other charge and relaxed. Each method relaxed both states at those spins, and followed each along the line through the minima, with closed shells kept unpolarised. Lower electronic states were searched for at both minima's structures, and not at the other points. The points take a looser SCF tolerance than the default, which moved a test's energy by under 0.2 meV. Where the carrier leaves its orbital on the defect, the difference of the two curves is extended as a straight line. Levels have Kumagai and Oba's correction (Phys. Rev. B 89, 195205), and count from that method's own band edges. The ions beyond the cell are added, as a second vibration that a point charge displaces, to the relaxation energies, Huang–Rhys factors, light, barriers and cross-sections. Cross-sections follow Alkauskas, Yan and Van de Walle (Phys. Rev. B 90, 075202), on each method's anharmonic curves. All take HSE06's electron–phonon coupling with the bands within 26 meV of the edge, uncorrected for the cell's charge, and a point charge's Sommerfeld factor at HSE06's harmonic mean mass. That analysis is by our own code. There is no spin–orbit coupling, dispersion term, vibrational entropy or narrowing of the gap by vibrations.", "lab_check": {"result": "This kind missed most of the marks that were set before it was compared with measurements. Only its levels passed. The figures are HSE06's, mostly for Si, Ge and GaN, and no gate oxide or silicon nitride was checked.", "levels": "Passed in HSE06 and DD-r²SCAN, and missed in the other two. 55 of 57 were found, and missed by 0.13 eV on average (10% of the gap), and by up to 0.67. DD-r²SCAN's missed by 0.13, HISS's by 0.18 and r²SCAN's by 0.28. Differences within a host missed by 0.14 eV, which is 90% of their mean size, though those over 0.2 eV had the right sign in 93% of pairs. The only three in oxides (Ga₂O₃ and ZnO) were all about 0.4 eV too shallow (34 to 71% of their depth). HSE06's gaps of GaN and AlN are 8% too narrow, and the other hybrids' 5 to 16% too wide. Oxides' gaps may be further off.", "relaxation_energies": "Missed. 20 were too large by 0.17 eV on average (53% of the measured mean), as an offset and not a factor, and the other hybrids' were larger still. In GaN about 0.07 eV of that comes from how the measured ones are defined. Changes within a host were good to 28%, and those over 0.1 eV had the right sign in 96% of pairs. Ten phonon energies were 37% too low, largely as they leave out the ions beyond the cell.", "light": "Missed. All 16 energies were too low, by 0.45 eV on average (17%; DD-r²SCAN's missed by 12% and HISS's by 11%) and by up to 1.3 in ZnO, though changes over 0.2 eV within a host all had the right sign. Ten widths in GaN were within 11% on average, but their order was unreliable.", "cross_sections": "Missed badly. 30 of 44 got a value. The 16 that release under three times their relaxation energy were off by a median factor of 10, and by up to 10⁵. The other 14 were off by a median factor of about 6,000, and by up to 10¹⁰ or more, nearly all too low, as were all 7 at attractive centres.", "barriers": "Missed. The cross-sections' own had a value for only 11, which missed by 0.02 eV on average, or as much as their size. Of the 16 classical barriers on the curves, 8 were under 0.1 eV, and the rest were 0.12 to 2.3 eV. So a high barrier or a small cross-section here doesn't show that the real capture is slow."}, "known_error": "A random sample, of 69 levels of 25 defects, was repeated in HSE06 in a cell about twice as large, at one k-point. In gaps over 2 eV the levels moved by 0.3% of the gap on average, the relaxation energies by 1.5% of their mean and the barriers by 5% of theirs. In narrower gaps those were 1.3%, 7% and 27%, the last mostly in a few cases. Cross-sections typically moved under twofold, but at worst by over 10⁵ (in Ge). By the later, fuller set of those repeats, about one in nine distances between the minima, and one in seven Huang–Rhys factors, moved by 10% or more. Searching 26 crossings in all coordinates changed their barriers by about 20% of their mean, and lowered 5 by over 0.1 eV. In a small cell, VASP's HSE06 repeated 172 sums of the two relaxation energies to 0.3% of their mean in the wider gaps, and to 0.5% in the narrower. In one more it ended in another electronic state, and was 55% higher. A barrier that rests on an extended curve is rough. Searching 61 defects again, with three times the random moves, found a lower state at 7 of their 183 stable charges (4%).", "definitions": "Q is the mass-weighted distance along the straight line from the higher charge's minimum (x = 0) to the lower's (x = 1). A charge's relaxation energy is its energy at the other's structure above its own minimum. Its phonon energy is from the cell's curvature along Q about that minimum, and its Huang–Rhys factor counts the phonons in its relaxation. A barrier on the curves is the least classical energy at which the two states meet, with the carrier at its band's edge. Tunnelling or a crossing off the line can make a real activation energy far lower, and a repulsive centre's field adds to it. Marcus's is (released − λ)²/4λ, for the mean relaxation energy λ, where the two are within twofold. A capture is inverted if it releases more than the final charge's relaxation energy. Light's energies are vertical ones, between the level and that band's edge. They're given where they lie in the gap and both charges keep the carrier on the defect, and don't show that it glows. A width is at half height, for a Gaussian. It takes one vibration along the line for all those in the cell, and so is narrower than they would give wherever soft and stiff ones both take part. A cross-section is for direct capture by many phonons alone, into one final structure, and is the coefficient over √(3kT/m), with the density-of-states mass. It leaves out capture through excited or hydrogen-like states, other vibrations, Auger capture and light, so a real one can be far larger. The carrier is taken to be in its band, though many oxides trap holes by themselves. A host's atom between the sites, with an empty site beside it, has sometimes just swung aside by about 1 Å, with its bonds whole. A small v is a vacancy.", "notes_with_values_in_HSE06_unless_they_name_another_method": ["In this host HSE06 traps a hole with no defect, about 0.35 eV from its band's edge. So a defect binds one only by as much as its level is deeper than that.", "Some of these results are doubtful; see the notes after them."], "band_gap_eV": {"HSE06": 5.62, "DD-r²SCAN": 6.33, "HISS": 6.49, "r²SCAN": 4.47}, "level_above_valence_band_eV": {"HSE06": 0.62, "DD-r²SCAN": 0.98, "HISS": 1.04, "r²SCAN": 0.02}, "distance_between_the_minima_u½Å": {"HSE06": 3.08, "DD-r²SCAN": 3.08, "HISS": 3.13, "r²SCAN": 2.69}, "longest_move_of_an_atom_Å": {"HSE06": 0.26, "DD-r²SCAN": 0.27, "HISS": 0.28, "r²SCAN": 0.23}, "part_of_each_relaxation_energy_from_ions_beyond_the_cell_eV": 0.29, "states": [{"charge": 1, "net_spin_μB": 1, "structure_in_HSE06": "One La lies on a 7-fold site of Hf, with 8 O at 2.29 to 2.95 Å. One Ta lies on a 7-fold site of Hf, with 7 O at 1.87 to 2.27 Å. Those two atoms are 3.82 Å apart.", "relaxation_is_a_rough_one_from_an_extended_curve_in": "HSE06, DD-r²SCAN, HISS and r²SCAN", "relaxation_energy_eV": {"HSE06": 1.27, "DD-r²SCAN": 1.2, "HISS": 1.38, "r²SCAN": 0.99}, "phonon_energy_meV": {"HSE06": 31, "DD-r²SCAN": 32, "HISS": 33, "r²SCAN": 25}, "Huang_Rhys_factor": {"HSE06": 36.0, "DD-r²SCAN": 32.0, "HISS": 37.0, "r²SCAN": 32.0}}, {"charge": 0, "net_spin_μB": 0, "structure_in_HSE06": "One La lies on a 7-fold site of Hf, with 8 O at 2.22 to 2.96 Å. One Ta lies on a 7-fold site of Hf, with 7 O at 1.87 to 2.26 Å. Those two atoms are 3.83 Å apart.", "relaxation_energy_eV": {"HSE06": 1.57, "DD-r²SCAN": 1.62, "HISS": 1.74, "r²SCAN": 1.19}, "phonon_energy_meV": {"HSE06": 33, "DD-r²SCAN": 33, "HISS": 34, "r²SCAN": 32}, "Huang_Rhys_factor": {"HSE06": 43.0, "DD-r²SCAN": 44.0, "HISS": 46.0, "r²SCAN": 32.0}}], "electron_capture": {"reaction": "La_Hf–Ta_Hf(+1) + e⁻ → La_Hf–Ta_Hf(0)", "centre": "attractive", "energy_released_eV": {"HSE06": 5.0, "DD-r²SCAN": 5.35, "HISS": 5.46, "r²SCAN": 4.45}, "Marcus's_barrier_eV": {"HSE06": 2.26, "DD-r²SCAN": "over 2.5", "HISS": 2.43, "r²SCAN": "over 2.5"}, "emitted_light_eV": {"HSE06": 3.43, "DD-r²SCAN": 3.73, "HISS": 3.72, "r²SCAN": 3.26}, "its_width_at_0_K_eV": {"HSE06": 0.64, "DD-r²SCAN": 0.65, "HISS": 0.68, "r²SCAN": 0.59}, "doubts_on_the_cross_section": "In HSE06 the capture releases over three times its relaxation energy, where one vibration gives far too little, and other routes usually take over. An attractive centre often captures much faster through its hydrogen-like states.", "direct_multiphonon_cross_section_at_300_K_cm²": {"HSE06": "under 1e-24", "DD-r²SCAN": "under 1e-24", "HISS": "under 1e-24", "r²SCAN": "under 1e-24"}, "in_HSE06": {"coupling_eV_per_u½Å": 0.021, "coupling_taken_at": "La_Hf–Ta_Hf(+1)", "Sommerfeld_factor_at_300_K": 9.2}}, "hole_capture": {"reaction": "La_Hf–Ta_Hf(0) + h⁺ → La_Hf–Ta_Hf(+1)", "centre": "neutral", "energy_released_eV": {"HSE06": 0.62, "DD-r²SCAN": 0.98, "HISS": 1.04, "r²SCAN": 0.02}, "barrier_rests_on_an_extended_curve_in": "HSE06, DD-r²SCAN, HISS and r²SCAN", "barrier_on_the_curves_eV": {"HSE06": 0.09, "DD-r²SCAN": 0.01, "HISS": 0.03}, "Marcus's_barrier_eV": {"HSE06": 0.11, "DD-r²SCAN": 0.03, "HISS": 0.04, "r²SCAN": 0.26}, "absorbed_light_that_frees_the_carrier_eV": {"HSE06": 2.19, "DD-r²SCAN": 2.6, "HISS": 2.78, "r²SCAN": 1.21}, "direct_multiphonon_cross_section_at_300_K_cm²": {"HSE06": 6e-16, "DD-r²SCAN": 1.2e-14, "HISS": 6.8e-15, "r²SCAN": 9.6e-19}, "its_range_among_the_hybrids_in_decades": 1.3, "in_HSE06": {"coupling_eV_per_u½Å": 0.025, "coupling_taken_at": "La_Hf–Ta_Hf(+1)", "Sommerfeld_factor_at_300_K": 1.0, "coefficient_at_300_K_cm³_per_s": 4.4e-09, "cross_section_cm²": {"150 K": 2.8e-16, "450 K": 9e-16}, "its_activation_energy_near_300_K_eV": 0.03}}, "agreement_between_methods": {"the_level_lies": {"in the gap's lower half": "HSE06, DD-r²SCAN, HISS and r²SCAN"}, "the_lower_barrier_on_the_curves_is": {"the hole's": "HSE06, DD-r²SCAN, HISS and r²SCAN"}, "the_electron's_capture_is": {"inverted": "HSE06, DD-r²SCAN, HISS and r²SCAN"}, "the_hole's_capture_is": {"not inverted": "HSE06, DD-r²SCAN, HISS and r²SCAN"}, "range_of_λ_among_the_hybrids_as_percent_of_its_mean": 10}, "atoms_in_HSE06": {"orbital_that_takes_the_carrier": "By Löwdin's projections at x = 0.5 and one k-point, which can make like atoms differ, it has 41% on O9 (mostly p), 30% on O15 (mostly p) and 5% on La1 (mostly p), and 12% on the half of the atoms that is furthest from the defect.", "bonds_and_near_distances_that_change_most_Å_from_+1_to_0": ["O9–O15 2.08 → 2.42", "Zr2–O15 2.212 → 2.079", "O14–Zr1 2.159 → 2.259", "O9–La1 2.316 → 2.219", "Zr1–O9 2.101 → 2.008", "Hf1–O16 2.046 → 2.118", "O9–Hf1 2.103 → 2.049"], "columns": "atom | place at x = 0, in Å from the defect's middle | move to x = 1, in Å | moments at x = 0 and 1, in μB | Bader charges likewise", "nearest_atoms": ["La1 | -1.40 -1.30 0.03 | 0.01 -0.04 0.01 | 0.05 0.00 | 2.21 2.19", "Ta1 | 1.40 1.30 -0.03 | -0.01 0.00 0.01 | 0.00 0.00 | 3.10 3.09", "O1 | 0.60 -0.21 -0.79 | 0.01 -0.01 0.00 | 0.00 0.00 | -1.29 -1.28", "O2 | 2.35 2.59 -1.25 | -0.02 -0.01 0.00 | 0.00 0.00 | -1.35 -1.35", "O3 | 1.86 0.29 1.68 | 0.00 -0.01 0.00 | 0.00 0.00 | -1.34 -1.34", "O4 | 0.04 2.23 1.19 | -0.01 0.00 0.01 | 0.00 0.00 | -1.37 -1.36", "O5 | 3.12 0.34 -0.67 | 0.00 0.00 0.01 | 0.00 0.00 | -1.35 -1.35", "O6 | 2.61 2.63 1.23 | 0.00 -0.01 0.00 | 0.00 0.00 | -1.38 -1.38", "O7 | -0.20 2.28 -1.30 | -0.03 -0.01 0.03 | 0.00 0.00 | -1.37 -1.38", "O8 | -2.79 -2.54 1.36 | -0.01 -0.03 0.02 | 0.00 0.00 | -1.36 -1.37", "O9 | -2.21 0.71 -0.79 | -0.06 -0.23 -0.10 | 0.49 0.00 | -1.04 -1.35", "O10 | -0.69 -0.37 2.08 | 0.01 -0.01 0.02 | 0.00 0.00 | -1.34 -1.34", "O11 | -0.13 -2.83 -1.33 | 0.01 -0.02 -0.01 | 0.00 0.00 | -1.39 -1.39", "O12 | -2.98 -2.52 -1.34 | -0.02 -0.03 0.01 | 0.00 0.00 | -1.38 -1.37", "O13 | 0.01 -2.80 1.33 | 0.03 -0.04 0.03 | 0.01 0.00 | -1.36 -1.37", "Hf1 | -4.04 1.31 0.06 | 0.11 0.03 -0.10 | 0.00 0.00 | 2.78 2.78", "Zr1 | -1.57 1.32 -2.69 | -0.07 -0.02 0.09 | 0.00 0.00 | 2.72 2.73", "O14 | -0.02 2.27 -3.86 | 0.00 0.01 0.02 | 0.00 0.00 | -1.39 -1.39", "O15 | -2.85 2.63 -1.24 | -0.03 0.15 -0.05 | 0.38 0.00 | -1.14 -1.38", "O16 | -5.32 2.30 1.31 | 0.03 -0.02 -0.03 | 0.00 0.00 | -1.38 -1.39", "Zr2 | -4.29 3.67 -2.56 | 0.03 0.00 0.01 | 0.02 0.00 | 2.74 2.74"]}, "curves_in_HSE06": {"columns": "x | Q in u½Å | the cell's energy in eV above its own minimum, of La_Hf–Ta_Hf(+1) | of La_Hf–Ta_Hf(0). Brackets mark a point that the curve leaves out, as one charge's electrons are changing their state there or before it, and a dash one that wasn't obtained.", "points": ["-1.40 | -4.32 | 2.609 | (7.757)", "-1.06 | -3.25 | 1.416 | 5.774", "-0.72 | -2.21 | 0.620 | 3.971", "-0.38 | -1.17 | 0.164 | 2.511", "0.00 | 0.00 | 0.000 | 1.284", "0.25 | 0.77 | 0.063 | 0.710", "0.50 | 1.54 | 0.235 | 0.311", "0.75 | 2.31 | (0.477) | 0.077", "1.00 | 3.08 | (0.692) | 0.000", "1.34 | 4.11 | (0.833) | 0.135", "1.71 | 5.26 | – | 0.596", "2.09 | 6.44 | – | 1.398", "2.50 | 7.68 | – | 2.599"]}, "host_crystal": {"primitive_cell_Å": ["0.0000 5.0511 0.0000", "-0.0077 0.0000 5.0781", "5.2654 0.0000 -0.0080"], "supercell_matrix": [[-2, 1, -1], [1, -2, -1], [-1, -2, 1]], "nearest_image_Å": 12.5, "means_over_directions_in_r²SCAN": {"optical_permittivity": 4.88, "static_permittivity": 23.6, "mean_longitudinal_optical_phonon_meV": 83}, "masses_of_one_band_and_valley_in_HSE06": {"electron": {"density_of_states": 1.8, "harmonic_mean": 1.8}, "hole": {"density_of_states": 2.5, "harmonic_mean": 1.7}}}, "notes_on_the_results": {"notes_with_values_in_HSE06_unless_they_name_another_method": ["The search for starts, in HSE06 or r²SCAN, met a state well under its own lowest La_Hf–Ta_Hf(+1), at this charge or another, in which the host had rearranged further or another defect had formed. That state wasn't taken as a start.", "With no defect, this host traps two holes in HSE06 as an O–O bond, and this level is little deeper than that, if at all. "]}, "run_times": ["HSE06 relaxation and search for lower electronic states in our DFT code, 3 runs (144 atoms): 29 to 41 s each on one H100.", "HSE06 in our DFT code: both charges' relaxations, the points of both curves, and the searches for lower electronic states (144 atoms): 250 s on one H100.", "HSE06 relaxation of the perfect supercell, and band edges in the primitive cell, in our DFT code (144 atoms): 24 s on one H200.", "HSE06 electron–phonon couplings with the band edges in our DFT code (144 atoms): 107 s on one H100.", "DD-r²SCAN in our DFT code: both charges' relaxations, the points of both curves, and the searches for lower electronic states (144 atoms): 308 s on one H100.", "DD-r²SCAN relaxation of the perfect supercell, and band edges in the primitive cell, in our DFT code (144 atoms): 24 s on one H200.", "HISS in our DFT code: both charges' relaxations, the points of both curves, and the searches for lower electronic states (144 atoms): 281 s on one H100.", "HISS relaxation of the perfect supercell, and band edges in the primitive cell, in our DFT code (144 atoms): 34 s on one H200.", "r²SCAN in our DFT code: both charges' relaxations, the points of both curves, and the searches for lower electronic states (144 atoms): 1,073 s on 32 vCPUs (Intel Xeon 6975P-C).", "r²SCAN relaxation of the perfect supercell, and band edges in the primitive cell, in our DFT code (144 atoms): 17 s on 32 vCPUs (AMD EPYC)."]}